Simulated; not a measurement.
{"film": "amorphous InGaZnO₄ (cooled at 3 K/ps)", "defect": "a doubly ionised oxygen vacancy", "series": "Oxygen vacancies in whole cells of amorphous In–Ga–Zn oxides, from film to film", "method": "Plane-wave PAW DFT in our DFT code, at the one k-point (¼, ¼, ¼) and at the film's own fixed lattice. r²SCAN found the structures, with the middle of a smooth cutoff at 330 eV in the searches and then at 540 eV. HSE06, DD-PBE0 and HISS are single points at those structures, at 510 eV. DD-PBE0 has 1/ε∞ = 0.275 of exact exchange, by the film's calculated ε∞, and HISS is a double range-separated hybrid. An even number of electrons was relaxed without spin, and then tested for a lower magnetic state in r²SCAN, but not in the hybrids. \"HSE06, relaxed\" has each structure converged again in HSE06. The search alone was at the k-point (½, ½, ½). A site is named by the metals about its O in the perfect film. A vacancy's site is the O's place that is left over when all O are matched to those by the least movement. The vacancy was relaxed at every O, and again with each near O halfway into it. Further starts came from a learned potential, which relaxed nine hard shakes at every O, and annealed the 16 lowest sites for 16 ps at up to 900 K. The neutral vacancy was relaxed at every O and about the lowest ionised forms, with metals drawn together, but had no anneal of its own, which may raise the level. A neutral form counts only if it keeps its electrons, though one that gives them to the conduction band may lie lower. A minimum or a hop wasn't kept if its atoms that move over 0.5 Å (16 or more, for a neutral form) form a chain across the cell, and so join their own images. A glass can relax for good when it's disturbed. So at low or limiting minima the defect was undone and the film relaxed, and any gain of over 0.05 eV was added back there, and at each minimum that is nearer to that film than to the first. That test can miss a gain, so a low site may still owe some of its depth to one. It can also find a gain that a form hadn't taken, which puts that form too high. A vacancy's O was put back in its own place and in other holes, 24 of them for the lowest sites. A minimum's chain across the cell was counted from the first film. But once the search had ended, up to two refused minima of charge +2 were tested further, if they lay over 0.05 eV under the lowest and had no chain as counted from a film that had relaxed for good. Each was kept if it stayed that low after more tests for a gain, and also after allowing for its change against plain vacancies in a cell four times as large. A gain that those tests found was also added back at any kept minimum that is nearer to its film than to every earlier one. The table's energies are r²SCAN single points at 540 eV on the search's structures. An O's lowest minimum may also be one that the search for hops came upon, and the low sites were searched hardest. The cell's lowest were relaxed again at 540 eV. A linear fit of ours, of the hybrids' energies to interatomic distances, then picked any further minima of charge +2 that a hybrid might put under the lowest, and up to three of those were converged too. One was passed over if it lay in another relaxed film, or if its own or a neighbour's undoing showed a gain in r²SCAN, or by that fit one of over half its depth in a hybrid. No value is the fit's. A formation energy has the Fermi level at the same method's conduction edge, with the atoms at rest, counts O from ½O₂ and H from ½H₂, and has Kumagai and Oba's correction for a charge's images, as the mean over the cell's converged structures at that charge. The level is the Fermi level at which the lowest forms that were found at the two charges tie, wherever they lie in the cell. It's counted from that edge, so one in the gap is negative. Lengths, charges and harmonic wavenumbers are r²SCAN's. In, Ga and Zn count as bonded to O within 2.65, 2.35 and 2.5 Å, and to H within 2.45, 2.2 and 2.25. A bond to O is broken or made if it passes that by 0.15 Å on both sides.", "film's_making": "The film is modelled by 8 cubic, periodic and stoichiometric cells of 168 atoms, with no surface and no hydrogen of their own. A learned potential cooled each from a melt, at 3 K/ps from 1,900 to 700 K, at no pressure. r²SCAN relaxed the cells to zero pressure, though a cube keeps a shear stress of about 1 GPa, and aged them: it put a vacancy (neutral, and +2) or a proton at each O, or a hydride beside each metal atom, relaxed, undid that and relaxed again, and kept any form that was over 0.04 eV lower with no O–O or metal–metal bond. A wider search can still find lower ones. A sputtered or ALD film isn't made so, and its structure may differ.", "known_errors": "In six cells of different compositions, r²SCAN's search for the ionised vacancy went on with more starts at every O, about 65% more hops and a longer anneal at 1,000 K, which lowered the lowest site in two, by 0.05 and 0.15 eV (2 and 10% of the long-range barrier). None of those cells was of lowered density. A minimum that is nearer to several relaxed films than to the first takes the greatest of their gains, which may be too much. At the search's own sites every method takes r²SCAN's gain, which the lowest has in about a third of the cells. Some of a site's depth in a hybrid may be a gain of the film's that r²SCAN lacks. The remaining tests were of defects at single sites in such films. Forms in five compositions were relaxed again in cells eight times as large, in r²SCAN at the lower cutoff and with no new search. Some bare vacancies then gave their electrons to the band, and fell by 0.4 to 1.5 eV (30% of r²SCAN's gap or more), so the small cell can hold forms that a film wouldn't. They were all three neutral ones whose filled level lay within 0.3 eV of the conduction edge, three of 13 from there to 0.7, and seven of nine at +1 within 0.6, but none of 13 deeper forms. With electrons kept at the defect, 39 levels moved by 0.05 eV (root mean square; 4% of that gap), and 81 formation energies by 0.06, but 20 others, in which more than five atoms move over 0.5 Å, by 0.18 (15%). At the same structures, 16 r²SCAN levels differed in VASP by 0.04 eV, and 40 formation energies by 0.07 (root mean squares; 3 and 5% of the gap). From each method's conduction edge, 29 levels lay on average 0.57 eV higher in r²SCAN than in the RPA with G₀W₀'s edge, and 0.40 higher in HSE06 (19 and 14% of G₀W₀'s gap). DD-PBE0's and HISS's differed from the RPA's by 2 and 5% of it (root mean squares), though their gaps are 17% wider.", "lab_check": "We found no measured thermodynamic level or formation energy of this defect in an amorphous film, so those and their trends with composition are unchecked. In crystalline ZnO, each method makes the vacancy deep, with no stable +1 charge, as is observed. Its filled level's depth there was 32% (1.0 eV) less than its absorption peak's energy in HSE06, which misses our bar of 0.8 eV, and 9 to 11% less in DD-PBE0 and HISS. With no bar set, 53 neutral vacancies' filled levels in amorphous InGaZnO₄ were compared with the mean optical depths of states in two sorts of transistor, which were put down to vacancies only by comparison with DFT. On average HSE06's were 17 and 31% too shallow, DD-PBE0's 36 and 13% too deep, and HISS's within 15%. HSE06's gap of amorphous InGaZnO₄ is 21% under measured ones, and DD-PBE0's and HISS's are 8 to 9% over.", "cell": {"name": "cell 5", "atoms": "In24 Ga24 Zn24 O96", "side_Å": 12.88, "film's_density_g/cm³": 5.88, "defects_per_cm³": "5e+20"}, "table_in_r²SCAN": {"columns": "the O that was taken out and its metals; after a plain relaxation, the O whose place is vacant, the furthest move of an atom in Å and the energy; and the energy of the lowest minimum that was found with the first O's place vacant. Energies are in eV, over the table's lowest.", "rows": ["72 In3Zn 72 0.8 1.29 1.19", "73 In2GaZn 73 0.7 0.80 0.69", "74 In2Ga 74 1.0 0.11 0.00", "75 In3Ga 75 0.9 2.78 2.48", "76 In2Ga 76 1.0 2.01 1.60", "77 InGaZn 77 0.8 1.71 1.19", "78 InGaZn 78 1.1 2.98 2.98", "79 In2Zn2 116 1.6 1.50 1.86", "80 In2GaZn 80 0.8 0.12 0.07", "81 Ga2Zn 81 1.0 3.56 3.44", "82 In2GaZn 82 1.1 1.63 1.24", "83 Ga2Zn 83 0.9 0.79 0.78", "84 InGa2 74 2.4 0.11 1.24", "85 In2GaZn 80 2.1 0.23 1.27", "86 InZn2 86 0.5 1.61 1.61", "87 InGa2 137 2.7 1.57 none", "88 InGaZn 88 0.6 3.06 2.82", "89 GaZn3 89 1.2 2.00 1.69", "90 Ga2Zn 90 1.8 1.94 1.94", "91 InGaZn 91 1.2 1.62 1.42", "92 InGaZn 92 1.1 2.75 2.75", "93 In2GaZn 93 0.9 0.75 0.67", "94 In2Zn2 94 0.5 0.93 0.90", "95 InGaZn 95 1.1 1.82 1.65", "96 In3 96 0.5 2.67 2.67", "97 Ga2Zn2 83 1.5 0.96 1.26", "98 In2GaZn 98 0.8 0.44 0.44", "99 InGaZn 99 1.0 2.05 2.01", "100 InGa2Zn 73 2.0 1.06 none", "101 InGa2 106 1.8 1.57 1.88", "102 InGaZn 102 1.5 1.35 1.35", "103 InGaZn 103 0.8 1.19 1.09", "104 Ga2Zn2 104 1.1 1.37 0.57", "105 InGaZn 105 1.3 2.36 1.92", "106 Ga2Zn 106 0.7 0.96 0.79", "107 InGaZn2 107 1.0 2.38 2.38", "108 InGaZn 108 1.4 2.30 2.30", "109 In2Zn 109 0.6 1.33 1.33", "110 InZn4 110 1.1 1.75 1.53", "111 In3Zn 111 1.3 2.34 2.34", "112 In2GaZn 80 2.7 0.07 none", "113 In3Ga 113 0.3 3.19 3.19", "114 Ga3 114 0.8 2.47 2.47", "115 In2Zn 115 0.9 1.93 1.93", "116 In2Zn2 116 1.1 1.65 1.36", "117 In2Zn2 117 0.5 1.78 1.77", "118 InGa2 118 1.1 1.57 1.57", "119 InGaZn2 119 0.5 1.53 0.73", "120 InGaZn2 120 1.5 2.81 2.81", "121 In3Zn 80 2.1 0.12 1.19", "122 InGa2 122 1.4 1.75 1.65", "123 In2GaZn 123 0.7 3.15 3.01", "124 InZn3 124 0.8 2.57 1.89", "125 InZn3 125 0.6 1.69 1.69", "126 InGaZn2 126 0.8 2.62 1.94", "127 In2Zn 127 0.8 1.96 1.96", "128 InGaZn 128 1.2 1.58 1.21", "129 In3Ga 103 2.8 1.19 1.99", "130 GaZn2 103 2.0 1.19 1.38", "131 InGaZn 85 2.1 2.01 none", "132 Ga2Zn2 132 0.9 1.66 1.10", "133 InGaZn2 133 0.9 2.29 2.29", "134 In4 134 1.0 1.82 1.82", "135 InGaZn 135 0.9 1.78 1.68", "136 Zn4 136 0.5 1.10 0.78", "137 In3Ga 137 0.8 1.47 1.47", "138 InGa2 138 1.3 1.23 0.55", "139 In2GaZn 139 0.4 2.44 2.44", "140 InGaZn 73 2.5 0.80 1.23", "141 InGaZn 141 1.1 1.91 1.89", "142 InZn3 142 1.1 0.41 0.41", "143 In2Zn2 143 1.3 0.99 0.87", "144 In3Ga 144 0.5 1.95 1.87", "145 GaZn2 145 1.0 2.14 2.04", "146 InGaZn2 146 1.3 2.54 1.88", "147 Ga2Zn 147 0.8 3.04 2.57", "148 InGa2 148 1.1 2.23 2.23", "149 Ga2Zn 98 2.4 0.44 1.47", "150 In3 150 1.1 0.99 0.84", "151 In2Zn2 151 0.6 1.44 1.40", "152 In3Ga 152 1.0 2.41 2.41", "153 In2Ga 153 1.1 2.15 1.04", "154 Ga2Zn 154 1.3 2.30 2.30", "155 InGaZn 155 0.7 1.81 1.75", "156 InGa2 156 0.9 2.36 2.36", "157 InGa2 157 0.9 1.63 1.30", "158 InGaZn2 158 0.6 2.78 2.78", "159 InGaZn2 159 0.7 2.57 2.53", "160 InGa2Zn 160 0.9 2.46 1.96", "161 In2Ga 161 1.1 0.89 0.69", "162 GaZn2 162 0.5 3.25 3.25", "163 In2Ga2 163 0.7 2.15 2.09", "164 InGaZn 164 0.7 3.53 3.43", "165 InGa2 74 3.0 0.11 1.70", "166 Ga3 166 1.1 2.76 2.76", "167 In2GaZn 167 1.0 2.58 2.15"], "after_a_plain_relaxation": {"mean_eV": 1.76, "standard_deviation_eV": 0.84, "mean_by_metals_eV": {"In2GaZn": "1.22 at 10 sites", "In3Zn": "1.25 at 3 sites", "In2Ga": "1.29 at 4 sites", "Ga2Zn2": "1.33 at 3 sites", "In2Zn2": "1.38 at 6 sites", "InGa2": "1.41 at 10 sites", "InZn3": "1.56 at 3 sites", "In2Zn": "1.74 at 3 sites", "Ga2Zn": "1.86 at 7 sites", "InGaZn": "2.03 at 18 sites", "In3Ga": "2.16 at 6 sites", "GaZn2": "2.19 at 3 sites", "InGaZn2": "2.44 at 8 sites"}}}, "cell's_gap_eV": {"r²SCAN": 1.35, "HSE06": 2.49, "DD-PBE0": 3.43, "HISS": 3.4, "HSE06, relaxed": 2.57}, "lowest_at_charge_+2": [{"site": "O 74 (In2Ga)", "its_metals_in_the_perfect_film_(and_how_many_O_each_has)": "Ga at 1.83 Å (5 O), In at 2.08 Å (6 O), In at 2.12 Å (5 O)", "film's_change": {"furthest_move": "O by 0.95 Å", "move_over_0.5_Å": "4 O, 2 In and 2 Ga", "bonds_broken": "3 In–O, 1 Ga–O and 1 Zn–O", "bonds_made": "4 In–O, 2 Ga–O and 1 Zn–O"}, "atoms_within_3.5_Å_xyz": "O 0.49 1.62 0.12; O 1.29 -1.42 -0.39; In -1.21 1.40 1.29; In 2.20 0.50 0.29; Ga -0.53 -1.95 -1.10; O -1.60 -0.52 1.81; O -2.30 -1.50 -0.87; Zn 1.06 -2.43 1.31; O -0.34 -1.02 -2.76; Ga 0.40 3.00 -1.05; O -0.32 -3.31 0.25; O 0.11 1.27 3.17; O -2.78 2.09 -0.05; Zn -3.03 -1.43 0.97; O 2.72 -0.27 2.17", "formation_energy_eV": {"r²SCAN": 1.96, "HSE06": 2.16, "DD-PBE0": 2.99, "HISS": 3.18, "HSE06, relaxed": 2.23}}, {"site": "O 74 (In2Ga)", "its_metals_in_the_perfect_film_(and_how_many_O_each_has)": "Ga at 1.83 Å (5 O), In at 2.08 Å (6 O), In at 2.12 Å (5 O)", "film's_change": {"furthest_move": "O by 1.09 Å", "move_over_0.5_Å": "6 O, 2 In and 1 Ga", "bonds_broken": "4 In–O and 3 Zn–O", "bonds_made": "4 In–O, 1 Ga–O and 1 Zn–O"}, "atoms_within_3.5_Å_xyz": "O 0.51 1.60 0.14; O 1.26 -1.45 -0.39; In 2.17 0.43 0.31; In -1.26 1.39 1.25; Ga -0.48 -2.08 -1.14; O -1.64 -0.52 1.85; O -2.26 -1.65 -0.87; Zn 1.02 -2.46 1.31; O -0.33 -1.14 -2.81; Ga 0.43 2.95 -1.07; O -2.69 1.84 -0.28; O 0.11 1.27 3.16; Zn -2.98 -1.48 0.97; O -0.23 -3.47 0.18; O 2.70 -0.32 2.20", "formation_energy_eV": {"r²SCAN": 2.03}, "notes": ["Here or in a minimum beside it the film itself has relaxed for good, for which 0.17 eV, from the search, was added to every method's energy."]}, {"site": "O 80 (In2GaZn)", "its_metals_in_the_perfect_film_(and_how_many_O_each_has)": "Zn at 2.04 Å (5 O), In at 2.04 Å (5 O), Ga at 2.18 Å (5 O), In at 2.19 Å (6 O)", "film's_change": {"furthest_move": "O by 1.15 Å", "move_over_0.5_Å": "4 O and 1 In", "bonds_broken": "2 In–O and 4 Zn–O", "bonds_made": "4 In–O and 1 Zn–O"}, "formation_energy_eV": {"r²SCAN": 2.03, "HSE06": 2.22, "DD-PBE0": 3.05, "HISS": 3.17, "HSE06, relaxed": 2.3}}], "lowest_at_charge_0,_from_221_starts": [{"site": "O 80 (In2GaZn)", "trapped_electrons": {"of_the_highest_filled_level": "In with 4 O has 23% (and gains 0.75 e), Zn with 5 O has 6% (and gains 0.10 e)", "closest_of_those_metals": "In–Zn at 3.01 Å, against 3.36 in the perfect film"}, "film's_change": {"furthest_move": "O by 0.41 Å", "bonds_broken": "1 Zn–O", "bonds_made": "1 Zn–O"}, "formation_energy_eV": {"r²SCAN": 2.77, "HSE06": 2.59, "DD-PBE0": 2.68, "HISS": 3.13, "HSE06, relaxed": 2.58}, "notes": ["Here, in r²SCAN, the highest filled level lies over the conduction edge or within 0.3 eV of it, so in a larger cell the band may take its electrons."]}, {"site": "O 115 (In2Zn)", "trapped_electrons": {"of_the_highest_filled_level": "In with 4 O has 20% (and gains 0.65 e), Zn with 3 O has 19% (and gains 0.41 e)", "closest_of_those_metals": "In–Zn at 2.66 Å, against 3.36 in the perfect film"}, "film's_change": {"furthest_move": "In by 0.42 Å", "bonds_broken": "1 Zn–O"}, "formation_energy_eV": {"r²SCAN": 3.05, "HSE06": 2.84, "DD-PBE0": 2.89, "HISS": 3.26, "HSE06, relaxed": 2.84}}, {"site": "O 77 (InGaZn)", "trapped_electrons": {"of_the_highest_filled_level": "Zn with 3 O has 22% (and gains 0.45 e), In with 4 O has 20% (and gains 0.63 e)", "closest_of_those_metals": "Zn–In at 2.52 Å, against 3.07 in the perfect film"}, "film's_change": {"furthest_move": "Ga by 0.39 Å"}, "atoms_within_3.5_Å_xyz": "Zn -0.43 0.25 1.67; In -1.18 -1.46 -0.03; Ga 1.99 -0.94 -0.73; O 0.72 -2.23 -1.15; O -1.44 2.06 1.08; O 2.45 -0.66 1.04; O 2.39 0.58 -1.64; O -1.94 -1.54 -1.93; In -0.77 3.06 -0.60; O -3.11 -0.40 0.68; O 0.91 1.01 2.91; O -0.03 2.33 -2.36; Ga 1.28 1.13 -3.00", "formation_energy_eV": {"r²SCAN": 3.17, "HSE06": 2.94, "DD-PBE0": 2.98, "HISS": 3.28, "HSE06, relaxed": 2.95}}], "level_(+2/0)_from_the_conduction_edge_eV": {"r²SCAN": 0.41, "HSE06": 0.21, "DD-PBE0": -0.16, "HISS": -0.02, "HSE06, relaxed": 0.17}, "methods_agree_on_its_sign": false, "notes": ["The defect was undone at 24 minima of charge +2, and gains of up to 0.24 eV were added back at 14 of all 548."], "run_times": ["rough r²SCAN relaxations of a search, in our DFT code, 120 runs (167 atoms): 132 to 1,985 s each on 4 vCPUs (AMD EPYC, Intel Xeon).", "relaxations with a learned potential, and not DFT, 2 runs (167 atoms): 37 to 81 s each on one shared H100.", "anneals by molecular dynamics, and relaxations with a learned potential, and not DFT, 2 runs (167 atoms): 308 to 331 s each on one shared H100.", "r²SCAN single points at the search's sites, with the search for lower states, in our DFT code, 7 runs (167 atoms): 981 to 3,283 s each on 8 vCPUs (AMD EPYC).", "r²SCAN relaxation and single point, in our DFT code, 11 runs (167 to 168 atoms): 149 to 791 s each on 8 vCPUs (AMD EPYC, Intel Xeon).", "single points in HSE06, DD-PBE0, HISS, with the search for lower states, in our DFT code, 2 runs (167 atoms): 934 to 2,050 s each on 16 vCPUs (AMD EPYC, Intel Xeon).", "HSE06 relaxation and single point, in our DFT code, 2 runs (167 atoms): 588 to 1,916 s each on 16 vCPUs (AMD EPYC, Intel Xeon).", "single points in HSE06, DD-PBE0, HISS, with the search for lower states, in our DFT code, 14 runs (167 atoms): 38 to 66 s each on one H100.", "HSE06 relaxation and single point, in our DFT code, 8 runs (167 atoms): 22 to 29 s each on one H100.", "single points in HSE06, DD-PBE0, HISS, with the search for lower states, in our DFT code (168 atoms): 40 s on one H200.", "HSE06 relaxation and single point, in our DFT code (168 atoms): 27 s on one H200.", "rough r²SCAN relaxations of a search, in our DFT code (168 atoms): 42 s on 8 vCPUs (Intel Xeon).", "single points in r²SCAN, HSE06, DD-PBE0, HISS, with the search for lower states, in our DFT code (168 atoms): 118 s on one H200.", "single points in HSE06, with the search for lower states, in our DFT code (168 atoms): 39 s on one H200.", "the whole cell's rough r²SCAN force constants, by finite differences, in our DFT code, 11 runs (167 atoms): 6,131 to 23,791 s each on 4 vCPUs (AMD EPYC, Intel Xeon).", "the whole cell's rough r²SCAN force constants, by finite differences, in our DFT code, 2 runs (167 atoms): 129 to 138 s each on one H100.", "r²SCAN saddle search and single point, in our DFT code, 6 runs (167 atoms): 192 to 283 s each on 8 vCPUs (AMD EPYC).", "HSE06 saddle search and single point, in our DFT code, 6 runs (167 atoms): 29 to 43 s each on one H100.", "the molecule O₂ in each method, in our DFT code (2 atoms): 256 s on 8 vCPUs (AMD EPYC)."]}